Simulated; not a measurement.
{"series": "Er on Al's site in different crystals, at a charge of 0, as a scatterer of heat", "what_changes": "the host, in order of its own conductivity", "about": "These values are gathered from the members' own records, and the series may have further members that aren't given here. A pair of members is compared in the methods that have both. The methods disagree on it if two put it in opposite orders, each by more than any stated margin, and it's otherwise too close to tell if one is within that margin. Signs are counted likewise. A percentage is null where the mean size is within the margin. Agreement between methods doesn't show that they're right.", "quantities": [{"quantity": "the thermal resistivity that 1e20 defects per cm³ add at 300 K, in m K/kW", "methods_and_checks": ["Each value is from VASP's force constants in that method, our T-matrix for one defect, and phono3py's Boltzmann equation, with our own sum over the three lowest branches. HSE06 and PBEsol take part of their force constants from r²SCAN, so the three aren't independent. Scattering by free carriers is left out, and for dopants that give them the measured added resistivity is typically four times r²SCAN's. For other impurities r²SCAN's is typically off by a factor of 1.6, either way. Both missed our pass mark of 1.5. Defects nearly always lower the conductivity, so the tally of signs says little here."], "members": [{"member": "Al2O3", "r²SCAN": 12.6, "HSE06": 12.8, "PBEsol": 13.1}, {"member": "AlN", "r²SCAN": 5.99, "HSE06": 6.04, "PBEsol": 6.41}], "agreement": {"all methods": {"on_each_member's_sign": {"agree": 2, "disagree": 0}, "on_each_pair's_order": {"agree": 1, "disagree": 0}}, "HSE06 against r²SCAN": {"on_each_member's_sign": {"agree": 2, "disagree": 0}, "on_each_pair's_order": {"agree": 1, "disagree": 0}, "mean_difference": 0.125, "mean_absolute_difference_as_percent_of_the_mean_size": 1.3, "mean_absolute_difference_in_changes_between_members_as_percent_of_their_mean_size": 2.3}, "PBEsol against r²SCAN": {"on_each_member's_sign": {"agree": 2, "disagree": 0}, "on_each_pair's_order": {"agree": 1, "disagree": 0}, "mean_difference": 0.46, "mean_absolute_difference_as_percent_of_the_mean_size": 4.9, "mean_absolute_difference_in_changes_between_members_as_percent_of_their_mean_size": 1.2}}}, {"quantity": "the fall in the conductivity, as a mean over directions, at 300 K with 1e20 defects per cm³, in per cent", "methods_and_checks": ["Each value is from VASP's force constants in that method, our T-matrix for one defect, and phono3py's Boltzmann equation, with our own sum over the three lowest branches. HSE06 and PBEsol take part of their force constants from r²SCAN, so the three aren't independent. Scattering by free carriers is left out, and for dopants that give them the measured added resistivity is typically four times r²SCAN's. For other impurities r²SCAN's is typically off by a factor of 1.6, either way. Both missed our pass mark of 1.5. Defects nearly always lower the conductivity, so the tally of signs says little here."], "members": [{"member": "Al2O3", "r²SCAN": 32.9, "HSE06": 32.0, "PBEsol": 32.0}, {"member": "AlN", "r²SCAN": 67.0, "HSE06": 66.9, "PBEsol": 66.4}], "agreement": {"margin": 1.0, "all methods": {"on_each_member's_sign": {"agree": 2, "disagree": 0}, "on_each_pair's_order": {"agree": 1, "disagree": 0}}, "HSE06 against r²SCAN": {"on_each_member's_sign": {"agree": 2, "disagree": 0}, "on_each_pair's_order": {"agree": 1, "disagree": 0}, "mean_difference": -0.5, "mean_absolute_difference_as_percent_of_the_mean_size": 1.0, "mean_absolute_difference_in_changes_between_members_as_percent_of_their_mean_size": 2.3}, "PBEsol against r²SCAN": {"on_each_member's_sign": {"agree": 2, "disagree": 0}, "on_each_pair's_order": {"agree": 1, "disagree": 0}, "mean_difference": -0.75, "mean_absolute_difference_as_percent_of_the_mean_size": 1.5, "mean_absolute_difference_in_changes_between_members_as_percent_of_their_mean_size": 0.9}}}, {"quantity": "the guest's mean stiffness against being moved alone, as a change in per cent from that of the atom that it replaces", "methods_and_checks": ["Each value is from VASP's force constants in that method, our T-matrix for one defect, and phono3py's Boltzmann equation, with our own sum over the three lowest branches. HSE06 and PBEsol take part of their force constants from r²SCAN, so the three aren't independent. Scattering by free carriers is left out, and for dopants that give them the measured added resistivity is typically four times r²SCAN's. For other impurities r²SCAN's is typically off by a factor of 1.6, either way. Both missed our pass mark of 1.5."], "members": [{"member": "Al2O3", "r²SCAN": 28.0, "HSE06": 31.0, "PBEsol": 30.0}, {"member": "AlN", "r²SCAN": 11.0, "HSE06": 13.0, "PBEsol": 13.0}], "agreement": {"margin": 2.0, "all methods": {"on_each_member's_sign": {"agree": 2, "disagree": 0}, "on_each_pair's_order": {"agree": 1, "disagree": 0}}, "HSE06 against r²SCAN": {"on_each_member's_sign": {"agree": 2, "disagree": 0}, "on_each_pair's_order": {"agree": 1, "disagree": 0}, "mean_difference": 2.5, "mean_absolute_difference_as_percent_of_the_mean_size": 12.8, "mean_absolute_difference_in_changes_between_members_as_percent_of_their_mean_size": 5.9}, "PBEsol against r²SCAN": {"on_each_member's_sign": {"agree": 2, "disagree": 0}, "on_each_pair's_order": {"agree": 1, "disagree": 0}, "mean_difference": 2.0, "mean_absolute_difference_as_percent_of_the_mean_size": 10.3, "mean_absolute_difference_in_changes_between_members_as_percent_of_their_mean_size": 0.0}}}]}